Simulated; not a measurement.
{"formula": "Ra2MgPoO6", "space_group": "Fm-3m", "property": "relaxed structure and formation energy", "method": {"name": "r²SCAN", "program": "our DFT code", "known_error": "On oxides and halides in our tests, it missed measured formation enthalpies by 0.07 eV per atom and volumes by 1% on average."}, "notes": ["A learned potential took the relaxation's first steps, and DFT finished it. No distortion of lower symmetry was looked for, except any that an order of spins or orbitals brings, so the crystal may be unstable against one.", "The values with spin–orbit coupling rest on a further run, with no atom moved. All the others leave it out. In our tests on six compounds, our DFT code and VASP differed by 0.01 eV per atom on average in the coupling's effect on the formation energy.", "The hull is built from a list of measured and predicted phases of these elements, in the same method. Most of those were relaxed by a learned potential and then loosely by DFT, which in a few left the potential's cell as it was.", "Without spin–orbit coupling, which lowers free atoms of Tl, Pb, Bi and Po, the cohesive energy is too high.", "The density takes Po's mass number as 209.", "Our list of phases has no other structure of this formula, so none was compared.", "Nearly all the compounds of Po and Ra from which the hull is built are copies of like elements' compounds, so a missing competing phase is likelier than usual.", "Polonium and radium have no stable isotopes, so this crystal is radioactive."], "caution": "Some of these results are doubtful; see the notes after them.", "structure": {"cell": {"a": 8.423}, "sites": [["Ra", "8c", 0.25, 0.25, 0.25], ["Mg", "4a", 0, 0, 0], ["Po", "4b", 0.5, 0.5, 0.5], ["O", "24e", 0.2556, 0, 0]], "relaxed_in": "r²SCAN", "before_relaxation": {"source": "a guess, made by putting other elements into another crystal's structure, with its cell estimated from like compounds, by learned potentials and a fit to DFT's volumes", "space_group": "Fm-3m", "cell": {"a": 8.445}, "sites": [["Ra", "8c", 0.25, 0.25, 0.25], ["Mg", "4a", 0, 0, 0], ["Po", "4b", 0.5, 0.5, 0.5], ["O", "24e", 0.2525, 0, 0]]}}, "values": {"formation_energy_eV_per_atom": -2.203, "energy_above_hull_meV_per_atom": 0, "cohesive_energy_eV_per_atom": 4.59, "band_gap_eV": 0.82, "gap_is_direct": true, "least_direct_gap_eV": 0.82, "density_g_per_cm3": 8.69, "volume_Å3_per_atom": 14.94, "magnetic_order": "none", "formation_energy_with_spin_orbit_eV_per_atom": -2.128, "band_gap_with_spin_orbit_eV": 0.86, "least_direct_gap_with_spin_orbit_eV": 0.86, "dimensions_of_bonding": 3, "is_polar": false, "nearest_neighbours_Å": {"Po–O": 2.06, "Mg–O": 2.15, "Ra–O": 2.98}, "neighbours": {"Ra": "12 O at 2.98 Å [RaO₁₂ cuboctahedron]", "Mg": "6 O at 2.15 Å [MgO₆ octahedron]", "Po": "6 O at 2.06 Å [PoO₆ octahedron]", "O": "1 Po at 2.06 Å, 1 Mg at 2.15 Å and 4 Ra at 2.98 Å"}, "shortest_distances_of_other_pairs_Å": {"Ra–Mg": 3.65, "Ra–Po": 3.65}, "lowest_mixture_of_other_formulas": [{"formula": "Ra3PoO6", "space_group": "P2_1/c", "share_of_atoms": 0.5, "formation_energy_eV_per_atom": -2.156, "structure_is_by_analogy": true}, {"formula": "RaPoO3", "space_group": "I4/mcm", "share_of_atoms": 0.25, "formation_energy_eV_per_atom": -1.906, "structure_is_by_analogy": true}, {"formula": "MgO", "space_group": "Fm-3m", "share_of_atoms": 0.2, "formation_energy_eV_per_atom": -2.973, "structure_is_from": "the Materials Project"}, {"formula": "O2", "space_group": "C2/m", "share_of_atoms": 0.05, "formation_energy_eV_per_atom": -0.028, "structure_is_from": "the Materials Project"}], "energy_above_that_mixture_meV_per_atom": -52}, "notes_on_the_results": {"notes": ["Through its 12 O, Ra shares faces with 6 Ra, 4 Mg and 4 Po, and corners with 12 Ra. Through its 6 O, Mg shares faces with 8 Ra, and corners with 6 Po. Through its 6 O, Po shares faces with 8 Ra, and corners with 6 Mg.", "The formation energy is relative to bcc Ra, hcp Mg, simple cubic Po and O₂ molecules.", "The relaxed crystal is itself among the listed phases, one built by analogy with a form of Ba₂MgTeO₆.", "No moments survive from a start with parallel spins.", "The band gap is direct, at Γ.", "Spin–orbit coupling changes the gap by at most a third, and on average narrows the direct gaps by under a third of the least one, so the bands are taken not to be inverted by it.", "Spin–orbit coupling narrows the gap in r²SCAN little, if at all. In our tests on such compounds of Pb, Bi or Po, that gap was typically 20 to 30% narrower than HSE06's, which may itself be too wide."]}, "run_times": {"relaxation_and_ground_state": ["The learned potential PET-MAD, first guess at the structure, which DFT may not use (10 atoms): 10 s on 4 vCPUs (AMD EPYC).", "Our DFT code, r²SCAN single point, 3 runs (10 atoms): from 7 s (5×5×5 k-mesh) to 22 s (4×4×4 k-mesh, spin-polarised) on 4 vCPUs (Intel Xeon), summing to 45 s.", "Our DFT code, r²SCAN relaxation (10 atoms, 5×5×5 k-mesh, 7 steps): 47 s on 4 vCPUs (Intel Xeon).", "Our DFT code, r²SCAN single point with band energies, 2 runs (10 atoms, 6×6×6 k-mesh): 11 s (bands at 2 k-points) and 21 s (bands at 47 k-points) on 4 vCPUs (Intel Xeon).", "Our DFT code, r²SCAN+SOC single point with band energies (10 atoms, 5×5×5 k-mesh, bands at 7 k-points): 58 s on 4 vCPUs (Intel Xeon).", "Our DFT code, r²SCAN+SOC single point with band energies (10 atoms, 5×5×5 k-mesh, with a search for the band edges over many further k-points): 44 s on 16 vCPUs (Intel Xeon).", "Together these used 25 vCPU-minutes."]}}